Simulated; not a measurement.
{"property": "energy of a planar fault", "host": "GaP", "host_structure": "wurtzite", "fault": "prismatic stacking fault on (1 1 -2 0), with a shift of 1/2[1 -1 0 1]", "series": ["The prismatic stacking fault on (1 1 -2 0), with a shift of 1/2[1 -1 0 1] in wurtzite crystals", "Planar faults in wurtzite GaP"], "definition": "The energy is the excess over the perfect crystal, for each unit of the fault's area.", "method": "r²SCAN, with plane waves and PAW, in a periodic cell of 64 atoms with no vacuum, and one fault in its 31 Å. The learned potential PET-MAD relaxed 4 shaken starts, and 4 in cells doubled in the plane. r²SCAN relaxed the ideal structure, the potential's lowest and a shake of the best, with the atoms and the cell's third vector free. No atom was added or removed. The plane waves faded out smoothly about a cutoff of 360 eV, with Gaussian smearing of 0.01 eV, and energies are taken to zero width. It was relaxed on 4×4×2 (generalised) k-points, and its energy is on 7×7×1 (generalised). The DFT code's search for lower electronic states ran on each final structure, and included magnetic ones. HSE06, PBEsol and LDA repeated it as single points on r²SCAN's structures, at 300, 300 and 300 eV. The structures were scaled by 0.997 for PBEsol and 0.989 for LDA, which brings the pure host to that functional's own volume. HSE06 took the coarser mesh, and its energies add r²SCAN's change from that to the finer one. TASK gave band edges alone. There is no spin–orbit coupling, and no vibration or temperature. Neighbours are listed out to 2.88 Å, or to 1.22 times the nearest one's distance if that is more.", "known_errors": "Boundaries of this sort haven't been checked against measurements. Cells half as long again moved 14 faults' energies by 1.2 mJ/m² (0.5%) on average, and at most by 9 (2.5%). A search with about three times the starts changed none of 19 boundaries drawn at random.", "fault_energy_mJ_per_m2": {"r2SCAN": 546, "HSE06": 523, "PBEsol": 499, "LDA": 539}, "agreement": "The methods agree on the sign. They span 47, or 9% of their mean size.", "band_edges": {"about": "These are one-electron levels of the repeated cell, with no exciton. Each shift is from the perfect crystal's edge, aligned by the atoms' potentials midway between faults, and a narrowing over the gap means that the bands overlap. r²SCAN looked for the edges at the crystal's valleys and along lines of the plane's zone, and the other functionals took its best k-points, which are in the cell's first two reciprocal vectors. A share is a level's within 4 Å of a fault's middle, where 25% of the atoms lie. A level that the fault binds weakly or repels depends on the faults' spacing. A shift away from the gap comes from the repetition, and a lone fault has none. Against 12 measured falls of an exciton's energy at stacking faults, HSE06's narrowing had a median error of 23% (0.03 eV). It was within 15% for six of seven faults in 4H-SiC and 78% too large for the (4,1) fault, and 31 to 52% too small in GaN, ZnO and GaAs. Other boundaries' levels weren't checked. Cells half as long again moved five narrowings by 0.02 eV (14%) on average, and more than doubled 3C-SiC's, which is polar.", "HSE06": {"perfect_gap_eV": 2.176, "narrowing_eV": 0.065, "last_filled_level": {"shift_eV": 0.046, "share_near_a_fault": 0.42, "k_in_the_plane": [0.0, 0.0]}, "first_empty_level": {"shift_eV": -0.019, "share_near_a_fault": 0.34, "k_in_the_plane": [0.0, 0.0]}}, "r2SCAN": {"perfect_gap_eV": 1.741, "narrowing_eV": 0.068, "last_filled_level": {"shift_eV": 0.046, "share_near_a_fault": 0.42, "k_in_the_plane": [0.0, 0.0]}, "first_empty_level": {"shift_eV": -0.022, "share_near_a_fault": 0.35, "k_in_the_plane": [0.0, 0.0]}}, "TASK": {"perfect_gap_eV": 2.324, "narrowing_eV": 0.146, "last_filled_level": {"shift_eV": 0.056, "share_near_a_fault": 0.45, "k_in_the_plane": [0.0, 0.0]}, "first_empty_level": {"shift_eV": -0.09, "share_near_a_fault": 0.37, "k_in_the_plane": [0.0, 0.0]}}, "agreement_on_the_narrowing": "The methods agree on the sign. They span 0.081, or 87% of their mean size."}, "at_the_fault_r2SCAN": {"energy_for_each_cell_of_the_plane_meV": 1436.7, "area_of_that_cell_ang2": 42.18, "on_the_coarser_mesh_mJ_per_m2": 547, "expansion_along_the_normal_ang": 0.224, "nearest_inequivalent_atoms": [{"element": "Ga", "height_ang": -1.16, "neighbours_ang": "1 P at 2.339, 1 P at 2.366, 1 P at 2.379, 1 P at 2.390", "bader_charge_e": 0.92}, {"element": "P", "height_ang": 1.08, "neighbours_ang": "1 Ga at 2.332, 1 Ga at 2.366, 1 Ga at 2.379, 1 Ga at 2.390", "bader_charge_e": -0.94}, {"element": "Ga", "height_ang": 1.12, "neighbours_ang": "1 P at 2.339, 1 P at 2.366, 1 P at 2.379, 1 P at 2.390", "bader_charge_e": 0.92}, {"element": "Ga", "height_ang": 2.98, "neighbours_ang": "2 P at 2.333, 1 P at 2.355, 1 P at 2.363", "bader_charge_e": 0.93}, {"element": "P", "height_ang": 2.99, "neighbours_ang": "2 Ga at 2.337, 2 Ga at 2.356", "bader_charge_e": -0.92}, {"element": "P", "height_ang": 4.89, "neighbours_ang": "2 Ga at 2.356, 2 Ga at 2.365", "bader_charge_e": -0.93}, {"element": "Ga", "height_ang": 4.9, "neighbours_ang": "2 P at 2.355, 1 P at 2.360, 1 P at 2.367", "bader_charge_e": 0.93}]}, "starts_on_the_coarser_mesh_r2SCAN": [{"start": "the ideal structure", "atoms": 64, "energy_mJ_per_m2": 547, "sideways_move_from_the_ideal_ang": 0.0, "ended": "as the one given"}, {"start": "the potential's lowest", "atoms": 64, "energy_mJ_per_m2": 547, "sideways_move_from_the_ideal_ang": 0.0}, {"start": "a shake of the best", "atoms": 64, "energy_mJ_per_m2": 547, "sideways_move_from_the_ideal_ang": 0.0}], "perfect_crystal_r2SCAN": {"space_group": "P6_3mc (186)", "unstrained_cell_to_which_the_indices_refer": {"a_ang": 3.842, "b_ang": 3.842, "c_ang": 6.338, "alpha": 90.0, "beta": 90.0, "gamma": 120.0}, "bulk_modulus_at_fixed_shape_and_sites_GPa": 88, "unstrained_gap_eV": 1.74, "atoms": [{"element": "Ga", "neighbours_ang": "3 P at 2.358, 1 P at 2.369", "bader_charge_e": 0.93}, {"element": "P", "neighbours_ang": "3 Ga at 2.358, 1 Ga at 2.369", "bader_charge_e": -0.93}]}, "structure_r2SCAN": {"space_group": "Iba2 (45)", "cell_ang": [[6.338, 0.0, 0.0], [0.0, 6.655, 0.0], [-3.169, -3.328, 30.963]], "atoms_ang": ["Ga -0.009 1.108 0.862", "Ga 3.160 5.547 0.862", "P 3.960 1.110 0.863", "P 0.791 5.545 0.863", "Ga -0.009 4.436 2.784", "Ga 3.160 2.220 2.784", "P 3.960 4.438 2.784", "P 0.791 2.217 2.784", "Ga -0.009 1.107 4.705", "Ga 3.160 5.548 4.705", "P 3.960 1.111 4.706", "P 0.791 5.544 4.706", "Ga -0.010 4.433 6.626", "Ga 3.159 2.222 6.626", "P 3.959 4.441 6.627", "P 0.790 2.215 6.627", "Ga -0.010 1.102 8.547", "Ga 3.159 5.553 8.547", "P 3.958 1.117 8.550", "P 0.789 5.538 8.550", "Ga -0.016 4.415 10.464", "Ga 3.153 2.240 10.464", "P 3.955 4.453 10.473", "P 0.786 2.202 10.473", "Ga -0.022 1.063 12.379", "Ga 3.147 -1.063 12.379", "P 3.962 1.125 12.375", "P 0.793 -1.125 12.375", "Ga -0.009 4.370 14.241", "Ga 3.160 2.285 14.241", "P 3.969 4.522 14.282", "P 0.800 2.133 14.282", "Ga 3.160 4.370 16.526", "Ga -0.009 2.285 16.526", "P 0.800 4.522 16.486", "P 3.969 2.133 16.486", "Ga 3.147 1.063 18.388", "Ga -0.022 -1.063 18.388", "P 0.793 1.125 18.392", "P 3.962 -1.125 18.392", "Ga 3.153 4.415 20.303", "Ga -0.016 2.240 20.303", "P 0.786 4.453 20.294", "P 3.955 2.202 20.294", "Ga 3.159 1.102 22.220", "Ga -0.010 -1.102 22.220", "P 0.789 1.117 22.217", "P 3.958 -1.117 22.217", "Ga 3.159 -2.222 24.141", "Ga -0.010 2.222 24.141", "P 0.790 -2.215 24.140", "P -2.379 2.215 24.140", "Ga 3.160 1.107 26.062", "Ga -0.009 -1.107 26.062", "P 0.791 1.111 26.061", "P -2.378 -1.111 26.061", "Ga 3.160 -2.220 27.983", "Ga -0.009 2.220 27.983", "P 0.791 -2.217 27.983", "P -2.378 2.217 27.983", "Ga 3.160 1.108 29.905", "Ga -0.009 -1.108 29.905", "P 0.791 1.110 29.904", "P -2.378 -1.110 29.904"]}, "run_times": ["r²SCAN relaxation of the perfect crystal, in the DFT code (4 atoms): 10 s on 8 vCPUs (AMD EPYC).", "a search of a boundary's structures on the learned potential PET-MAD (64 atoms): 53 s on 16 vCPUs (AMD EPYC).", "r²SCAN relaxation of a fault, with single points of it and of the perfect crystal, in the DFT code (64 atoms): 653 s on 16 vCPUs (AMD EPYC 9755).", "HSE06 single points on r²SCAN's structures, in the DFT code (64 atoms): 798 s on 16 vCPUs (Intel Xeon).", "PBEsol search for the perfect crystal's volume, in the DFT code (4 atoms): 21 s on 8 vCPUs (Intel Xeon).", "PBEsol single points on r²SCAN's structures, in the DFT code (64 atoms): 185 s on 16 vCPUs (AMD EPYC).", "LDA search for the perfect crystal's volume, in the DFT code (4 atoms): 18 s on 8 vCPUs (Intel Xeon).", "LDA single points on r²SCAN's structures, in the DFT code (64 atoms): 172 s on 16 vCPUs (Intel Xeon).", "TASK single points on r²SCAN's structures, in the DFT code (64 atoms): 286 s on 16 vCPUs (Intel Xeon 6975P-C)."]}